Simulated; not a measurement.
{"formula": "MoRu6Al5", "space_group": "Immm", "property": "optical response and colour of a metal", "method": {"name": "r²SCAN", "program": "dft", "known_error": "In our tests on 21 metals, its reflectance near 633 nm missed the measured one by 4 percentage points in the median, but by 19 to 28 in copper, TiN and AuAl₂, and in an earlier test by 38 in VN."}, "notes": ["The spectrum is that of independent particles, without local fields or spin–orbit coupling. The free electrons' damping isn't calculated, but taken as 0.1 eV. The transitions between bands are smeared by 0.1 eV, and their lifetimes, which would smooth peaks and dips, are left out.", "A reflectance is a flat surface's at normal incidence, and the colour is that of its mirror reflection in daylight. They and ε are means over polarisations. The film is free-standing and has that mean ε, and the sunlight is AM1.5G. The sphere is far smaller than the wavelength, and a value for a range is a mean over photon energy.", "The lowest plasmon is taken as the first energy at which ε₁ rises through zero with an ε₂ under 2, or under 5 if that zero is sharp. The strongest peak of energy loss can lie far higher. Over 8 eV ε₁ often grazes zero, so the plasmon can be many eV wide, and another zero could have counted. Its energy hasn't been tested against measurement."], "structure": {"cell": {"a": 4.251, "b": 6.004, "c": 12.714}, "sites": [["Mo", "2a", 0, 0, 0], ["Ru", "4h", 0, 0.2471, 0.5], ["Ru", "8l", 0, 0.2511, 0.1667], ["Al", "2d", 0.5, 0, 0.5], ["Al", "4i", 0, 0, 0.3321], ["Al", "4j", 0.5, 0, 0.1656]], "relaxed_in": "r²SCAN", "starting_structure": "a calculated one from the Alexandria database"}, "values": {"unscreened_plasma_energy_of_free_electrons_eV": 3.8, "least_unscreened_plasma_energy_over_polarisations_eV": 2.92, "polarisation_of_plasmon_and_onset": "along a", "lowest_plasmon_eV": 23.13, "interband_onset_eV": null, "reflectance_percent": {"450 nm": 52, "550 nm": 50, "633 nm": 46, "650 nm": 46}, "permittivity_at_633_nm": {"ε1": 11, "ε2": 18}, "interband_ε2": {"0.5 eV": 58, "0.75 eV": 40, "1 eV": 32, "1.25 eV": 21, "1.5 eV": 15, "2 eV": 18, "3 eV": 23, "5 eV": 8.5}, "colour_CIELAB": {"L*": 76, "a*": -2, "b*": -3, "C*": 4}, "sunlight_absorbed_by_an_opaque_piece_percent": 46, "daylight_through_a_10_nm_film_percent": 21, "width_of_hyperbolic_range_eV": 0.0, "absorption_of_a_small_sphere_in_water_um2_per_um3": {"400 to 700 nm": 9.4, "700 to 1350 nm": 6.5}, "mean_interband_ε2_from_800_to_2500_nm": 31}, "ground_state": {"method": "r²SCAN", "program": "dft", "energy_above_hull_meV_per_atom": 0, "magnetic_order": "none"}, "notes_on_the_results": {"notes": ["The DFT code found the electrons' ground state again for the spectrum, with its own PAW datasets, at the structure that an earlier build had relaxed. The spectrum's ε₁ includes, at each photon energy, the part from the empty bands above those that are summed, and from the atoms' cores where their datasets allow that.", "The free electrons' plasma energy is 3.80 eV (4.3 along a, 4.1 along b and 2.9 along c). The plasmon is given for light polarised along a, where the crystal conducts best. That polarisation's ε₁ first rises through zero at 1.36 eV, but with an ε₂ of 16 that is too damped to count as a plasmon. The lowest zero that is sharp, or has little loss, is the plasmon at 23.13 eV.", "Up to 8 eV, the mean ε₂ of the transitions between bands has local peaks of 23 at 2.6 eV and 6.9 at 7.0 eV. For light polarised along a, the ε₂ of the transitions between bands is already over 1 at 0.3 eV, the lowest energy that is looked at, so no onset is given. A clear window, in which it stays under 1 just above the plasmon, is looked for only where the plasmon lies under 5 eV.", "At 633 nm, depending on the polarisation, it reflects 48% along a, 45% along b and 46% along c, a contrast of 3 points.", "Between 0.5 and 5 eV, a small sphere of it in water absorbs with its most prominent peak at 1.45 eV, where its cross-section for each volume is 8.8 μm² per μm³ and ε is 2.1 + 14i for the polarisation that absorbs most. By 5 eV that cross-section has risen further, to 63. The sphere's plasmon needs ε₁ near −3.5 and a small ε₂.", "From 0.61 eV to 0.96 eV, ε₁ is negative for one polarisation and positive for another, and that is the widest of several such stretches. But to count as hyperbolic it has to be larger in size than ε₂ in both, and no such range is 0.05 eV wide. Within that stretch it comes nearest at 0.84 eV, where ε is −14 + 35i along a, −22 + 33i along b and 4.3 + 49i along c."]}, "run_times": {"this_property": ["r²SCAN single point with independent-particle optics (12 atoms, 432 k-points, 87 empty bands, k·p interpolation between the k-points): 38 s on 16 vCPUs (Intel Xeon)."]}}